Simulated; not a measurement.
{"formula": "LaScMoO6", "space_group": "P312", "property": "band gap under pressure", "method": {"name": "r²SCAN, from cells of slightly less and more volume with the shape and atoms relaxed, at 0 K", "program": "dft", "known_error": "In our tests of r²SCAN on nine mostly stiff crystals without moments, the gap's dE/d ln V was on average 1.0 eV from the measured one and its dE/dP 7 meV per GPa, though a soft crystal's error per GPa can be many times that."}, "notes": ["The remaining notes are on the crystal's structure and ground state.", "The gap in r²SCAN is typically 20 to 30% too narrow, by our tests."], "caution": "Some of these results are doubtful; see the notes after them.", "values": {"gap_slope_with_pressure_meV_per_GPa": 7.0, "gap_slope_with_log_volume_eV": -0.91, "least_direct_gap_slope_with_log_volume_eV": -0.38, "hydrostatic_bulk_modulus_GPa": 130}, "structure": {"cell": {"a": 5.301, "c": 5.112}, "sites": [["La", "1a", 0, 0, 0], ["Sc", "1d", "1/3", "2/3", 0.5], ["Mo", "1f", "2/3", "1/3", 0.5], ["O", "6l", 0.3808, 0.0236, 0.7123]], "relaxed_in": "r²SCAN", "starting_structure": "a calculated one from the Alexandria database"}, "ground_state": {"method": "r²SCAN", "program": "dft", "energy_above_hull_meV_per_atom": 66, "band_gap_eV": 2.94, "magnetic_order": "none"}, "notes_on_the_results": {"notes": ["With 2% less and more volume (steps of 0.02 in ln V), and the shape and atoms relaxed, the pressure changes by +2.69 and −2.52 GPa, which is a bulk modulus of 130 GPa. Each 1% of volume changes a by 0.20% and c by 0.60%.", "The r²SCAN gap changes by +17 meV when squeezed and by −19 meV when stretched, so dE/d ln V is −0.91 eV and dE/dP is 7.0 meV per GPa.", "The least direct gap changes by +9 meV when squeezed and by −6 meV when stretched, so its dE/d ln V is −0.38 eV and its dE/dP is 2.9 meV per GPa.", "A slope of under 1 eV in the volume is within the method's error, so even its sign is unsure."]}, "run_times": {"this_property": ["r²SCAN relaxation in a fixed cell, 5 runs (9 atoms, 392 k-points): from 8 s (2 steps) to 13 s (4 steps) on 16 vCPUs (AMD EPYC), summing to 53 s.", "r²SCAN single point with band energies, 3 runs (9 atoms): from 8 s (96 k-points, bands at 38 k-points) to 10 s (81 k-points, bands at 39 k-points) on 4 vCPUs (AMD EPYC), summing to 27 s.", "Together these used 16 vCPU-minutes."]}}